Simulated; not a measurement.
{"formula": "BaCoP2O7", "space_group": "P-1", "property": "lattice thermal conductivity", "of": {"temperature_K": 300}, "method": {"name": "the phonons' Boltzmann equation with three-phonon, four-phonon and isotope scattering but none by spins, and wave-like tunnelling between branches, on forces from r²SCAN+U", "program": "The DFT code, phono3py 4.13 and FourPhonon 1.3, with our own scripts for the force constants", "known_error": "In our test of r²SCAN near 300 K on 44 crystals that are bonded in three dimensions, it lay typically 13% above single crystals' measured values and 50% above polycrystals', and one in ten was off by a factor of 2. None of those was a metal or a magnet, or held hydrogen."}, "notes": ["Those differ slightly, which adds to the error of any difference between the runs, and can by itself fail a check.", "The conductivity is a mean over directions, for the perfect lattice as it is at 0 K, whether or not that survives to this temperature.", "The force constants were fitted to the forces in 70 randomly displaced supercells, with Born charges found by perturbation theory with PBEsol+U, on the crystal as relaxed in that, with a U of 3.32 eV on Co.", "The forces are those of the antiferromagnetic state that was calculated, at 0 K. Heat that the spins carry is left out, and so is their scattering of phonons. That scattering would lower the lattice's part, above all where the spins are disordered. In our test at 300 K, MnF₂, MnO and MnTe, and NiO and Fe₂O₃ with a U, came out at 0.7 to 1.4 times their measured conductivities, but Cr₂O₃ at 3.4 times.", "The strongest bonds set the cubic forces' share, which says little of a loosely held atom.", "The carriers' medians are weighted by the heat that each mode carries, and that of the free path needn't be the product of the other two. These medians follow whichever modes still carry the heat, so more scattering can raise them.", "The carriers' speed along a direction is only its part that way, and the figures that name no direction are of the mean.", "Branches are counted from the lowest at each wavevector.", "The phonons' mesh has 315 wavevectors, and a listed mode's share of the heat is that of all its equivalent wavevectors together. The modes nearest Γ also stand for the longer waves that the mesh misses, so their shares, and those of the lowest frequencies, depend on the mesh. The four-phonon rates are sampled at random, so the lifetime and share of a mode that is scattered mostly that way can be far off.", "Tunnelling between branches is in the conductivity, and is left out of the shares of the heat and of the medians.", "The grains' walls are taken to scatter every phonon. The values by axis within one grain have the bulk crystal's tunnelling.", "The heat capacity and the diffusivity too are the vibrations' alone.", "Wavevectors q are in the reciprocal axes of the conventional cell.", "The remaining notes are on the crystal's structure and ground state.", "In our tests on oxides, the gap in r²SCAN with a U missed measured ones by 0.5 eV on average, and was about as often too wide as too narrow.", "r²SCAN+U can choose the wrong magnetic order, or give one to a crystal that really has none."], "values": {"conductivity_W_per_m_K": 1.9, "conductivity_by_axis_W_per_m_K": {"a": 2.7, "b": 1.2, "c": 1.8}, "isotopically_pure_conductivity_W_per_m_K": 1.9, "conductivity_in_100_nm_grains_W_per_m_K": 1.5, "conductivity_by_axis_within_one_100_nm_grain_W_per_m_K": {"a": 2.2, "b": 0.97, "c": 1.4}, "frequency_below_which_heat_is_carried_in_100_nm_grains_cm-1": {"50%": 56, "90%": 203}, "percent_of_heat_by_the_lowest_three_branches_in_100_nm_grains": 61, "lattice_thermal_diffusivity_mm2_per_s": 0.9, "isochoric_heat_capacity_MJ_per_m3_K": 2.13, "heat_carriers": {"median_free_path_nm": 16, "median_speed_km_per_s": 2.5, "median_lifetime_ps": 6.2, "percent_of_heat_capacity_that_carries_half_the_heat": 0.67}, "heat_carriers_along_the_best_direction": {"median_speed_km_per_s": 1.9, "median_lifetime_ps": 4.8, "percent_of_heat_capacity_that_carries_half_the_heat": 0.72}, "heat_carriers_along_the_worst_direction": {"median_speed_km_per_s": 1.5, "median_lifetime_ps": 7.6, "percent_of_heat_capacity_that_carries_half_the_heat": 0.33}, "frequency_below_which_heat_is_carried_cm-1": {"50%": 49, "90%": 175}, "percent_of_heat_by_frequency_cm-1": {"0 to 50": 53, "50 to 100": 26, "100 to 150": 9, "150 to 200": 5, "200 to 250": 2, "250 to 300": 1, "300 to 350": 1, "over 350": 4}, "percent_of_heat_by_branch": {"1": 22, "2": 23, "3": 24, "4": 3, "5": 2, "6": 3, "7 to 66": 23}, "modes_that_carry_the_most_heat": [{"branch": 3, "at": "q = (0, 0, 1/5)", "equivalent_wavevectors": 2, "frequency_cm-1": 50, "speed_km_per_s": 5.0, "lifetime_ps": 12, "percent_of_heat": 3.5}, {"branch": 3, "at": "q = (1/9, 0, 0)", "equivalent_wavevectors": 2, "frequency_cm-1": 43, "speed_km_per_s": 5.5, "lifetime_ps": 12, "percent_of_heat": 3.4}, {"branch": 1, "at": "q = (1/9, 0, 0)", "equivalent_wavevectors": 2, "frequency_cm-1": 17, "speed_km_per_s": 2.6, "lifetime_ps": 54, "percent_of_heat": 3.4}, {"branch": 3, "at": "q = (1/9, −1/7, 0)", "equivalent_wavevectors": 2, "frequency_cm-1": 47, "speed_km_per_s": 5.2, "lifetime_ps": 14, "percent_of_heat": 3.2}, {"branch": 1, "at": "q = (0, 1/7, 0)", "equivalent_wavevectors": 2, "frequency_cm-1": 16, "speed_km_per_s": 2.4, "lifetime_ps": 51, "percent_of_heat": 2.5}, {"branch": 2, "at": "q = (0, 1/7, 0)", "equivalent_wavevectors": 2, "frequency_cm-1": 18, "speed_km_per_s": 2.8, "lifetime_ps": 36, "percent_of_heat": 2.4}, {"branch": 3, "at": "q = (0, 1/7, −1/5)", "equivalent_wavevectors": 2, "frequency_cm-1": 49, "speed_km_per_s": 5.0, "lifetime_ps": 8.6, "percent_of_heat": 2.3}, {"branch": 3, "at": "q = (0, 1/7, 0)", "equivalent_wavevectors": 2, "frequency_cm-1": 27, "speed_km_per_s": 4.1, "lifetime_ps": 16, "percent_of_heat": 2.2}], "heat_capacity_weighted_anharmonic_linewidth_percent_of_frequency": 2.5, "cubic_forces_at_classical_thermal_displacements_percent_of_harmonic": 13, "four_phonon_percent_of_heat_carrying_phonons_scattering": 16, "tunnelling_percent_of_conductivity": 13}, "structure": {"cell": {"a": 5.337, "b": 7.33, "c": 7.596, "alpha": 102.75, "beta": 91.89, "gamma": 94.03}, "sites": [["Ba", "2i", 0.2037, 0.2761, 0.4316], ["Co", "2i", 0.1975, 0.1157, 0.8958], ["P", "2i", 0.2912, 0.6884, 0.9008], ["P", "2i", 0.2995, 0.7682, 0.2869], ["O", "2i", 0.0722, 0.8867, 0.2999], ["O", "2i", 0.1048, 0.8438, 0.9105], ["O", "2i", 0.2123, 0.52, 0.7554], ["O", "2i", 0.2726, 0.6262, 0.0912], ["O", "2i", 0.2957, 0.6511, 0.4272], ["O", "2i", 0.4394, 0.2278, 0.1059], ["O", "2i", 0.4533, 0.1113, 0.7032]], "relaxed_in": "r²SCAN+U (U = 2.3 eV on Co)", "starting_structure": "a measured one from the Crystallography Open Database"}, "ground_state": {"method": "r²SCAN+U", "program": "dft", "energy_above_hull_meV_per_atom": 0, "magnetic_order": "antiferromagnetic"}, "notes_on_the_results": {"notes": ["The conductivity would be 20% higher without four-phonon scattering, and 1% lower in the relaxation-time approximation.", "Our own correction for the longest sound waves, which phono3py's mesh samples poorly, gives 14% of the conductivity.", "Tunnelling isn't calculated again for the mean values without four-phonon scattering, with one isotope of each element and in grains, but is held at 0.25 W/(m K).", "By the fitted force constants, the lowest optical mode at Γ is 61 cm⁻¹, moving the atoms mostly along a, with 55% of its kinetic energy on Ba, 20% on O and 17% on Co; and the lowest mode of the waves that double the cell, at q = (0, 1/2, 0), is 38 cm⁻¹, moving the atoms mostly along a, with 49% of its kinetic energy on Ba, 24% on O, 14% on Co and 13% on P. Under 40 cm⁻¹ the fit can be off by tens of cm⁻¹, and can hide a weak instability.", "A separate calculation of its harmonic spectrum, by frozen waves, found no imaginary mode at its own wavevectors."]}, "run_times": {"this_property": ["Drawing of randomly displaced supercells: 7 s on 4 vCPUs (AMD EPYC).", "r²SCAN+U single point, 73 runs (spin-polarised): from 76 s (132 atoms, 2 k-points) to 13 min (220 atoms, 2 k-points) on 16 vCPUs, summing to 3.9 h.", "r²SCAN+U single point, with its SCF unconverged (176 atoms, 4 k-points, spin-polarised): 52 min on 16 vCPUs (AMD EPYC).", "r²SCAN+U single point (176 atoms, 4 k-points, spin-polarised): 70 min on 32 vCPUs (AMD EPYC).", "PBEsol+U single point, 3 runs (44 atoms, spin-polarised): from 15 s (18 k-points) to 53 s (80 k-points) on 16 vCPUs (AMD EPYC), summing to 90 s.", "PBEsol+U search for the lowest filling of the orbitals (44 atoms, 8 k-points, spin-polarised, light settings): 3.3 min on 4 vCPUs (AMD EPYC).", "PBEsol+U relaxation (44 atoms, 18 k-points, spin-polarised, 7 steps): 30 s on 16 vCPUs (AMD EPYC).", "PBEsol+U single point with band energies, 2 runs (44 atoms, 80 k-points, spin-polarised): 79 s (bands at 48 k-points) and 96 s (bands at 78 k-points) on 16 vCPUs (AMD EPYC).", "PBEsol+U DFPT permittivity and Born charges with their ground state (44 atoms, 18 k-points, 32-point k-mesh for the field's response in a reduced basis, spin-polarised): 11 min on 16 vCPUs (AMD EPYC).", "phono3py and FourPhonon, phonon Boltzmann transport with three-phonon scattering and randomly sampled four-phonon processes, after a fit of force constants to given forces (22 atoms, 315 three-phonon q-points): 16 min on 16 vCPUs (Intel Xeon).", "Together these used 123 vCPU-hours."]}}